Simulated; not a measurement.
{"formula": "C11H10N2O5S", "space_group": "P-1", "property": "effective masses", "method": {"name": "r²SCAN+rVV10 without spin–orbit coupling or phonons, as the bare bands' conductivity masses, averaged over each edge's carriers at 300 K", "program": "The DFT code and BoltzTraP2 26.3.1"}, "notes": ["A carrier's mass is the harmonic mean over directions.", "The distance to the next band is the least at one k-point, among the states within 0.1 eV of the edge.", "A density-of-states mass gives the effective density of states at 300 K, and can lie under the conductivity mass where a band isn't parabolic.", "Values are capped at 50 mₑ. A heavier mass is only rough, and the interpolation's noise can make it far too light.", "Coordinates of k are in the reciprocal axes of the conventional cell.", "The remaining notes are on the crystal's structure and ground state.", "In a crystal of molecules, the gap in r²SCAN+rVV10 was typically 35 to 45% narrower than by G₀W₀ in our tests."], "values": {"electron_mass_mₑ": 6.6, "electron_masses_by_direction_mₑ": {"at 19° from [011]": 4.0, "at 19° from [01−1]": 5.6, "at 5° from the normal to the bc plane": 34}, "electron_density_of_states_mass_mₑ": 6.8, "effective_density_of_conduction_states_at_300_K_per_cm3": 4.4e+20, "conduction_bottom_at": "zone-boundary point k = (0, 0.5, 0.5)", "distance_to_the_next_conduction_band_eV": 0.03, "hole_mass_mₑ": 12, "hole_masses_by_direction_mₑ": {"at 8° from c": 5.1, "at 19° from b": 36, "at 19° from the normal to the bc plane": "over 50"}, "hole_density_of_states_mass_mₑ": 9.9, "effective_density_of_valence_states_at_300_K_per_cm3": 7.8e+20, "valence_top_at": "zone-boundary point k = (0.5, 0, 0)", "distance_to_the_next_valence_band_eV": 0.09}, "structure": {"cell": {"a": 6.715, "b": 9.421, "c": 9.528, "alpha": 80.79, "beta": 73.76, "gamma": 87.8}, "sites": [["C", "2i", 0.0118, 0.4024, 0.2049], ["C", "2i", 0.0123, 0.742, 0.8377], ["C", "2i", 0.0722, 0.6719, 0.2769], ["C", "2i", 0.0942, 0.414, 0.6362], ["C", "2i", 0.1008, 0.9361, 0.6463], ["C", "2i", 0.1223, 0.5461, 0.6741], ["C", "2i", 0.1711, 0.1526, 0.1733], ["C", "2i", 0.1763, 0.4916, 0.1183], ["C", "2i", 0.2067, 0.6249, 0.1533], ["C", "2i", 0.2536, 0.0889, 0.0314], ["C", "2i", 0.4127, 0.1608, 0.7764], ["H", "2i", 0.0377, 0.7283, 0.9473], ["H", "2i", 0.0956, 0.7766, 0.3035], ["H", "2i", 0.2018, 0.9983, 0.5485], ["H", "2i", 0.2028, 0.3801, 0.5401], ["H", "2i", 0.2814, 0.455, 0.0221], ["H", "2i", 0.3, 0.2119, 0.1861], ["H", "2i", 0.2854, 0.1222, 0.7426], ["H", "2i", 0.3337, 0.693, 0.0835], ["H", "2i", 0.4748, 0.2608, 0.7066], ["H", "2i", 0.466, 0.9198, 0.2275], ["O", "2i", 0.2465, 0.9645, 0.0168], ["O", "2i", 0.2957, 0.6274, 0.5804], ["O", "2i", 0.3352, 0.1963, 0.9233], ["O", "2i", 0.4529, 0.6539, 0.7789], ["O", "2i", 0.4696, 0.1737, 0.4567], ["N", "2i", 0.0928, 0.0446, 0.3036], ["N", "2i", 0.1859, 0.8267, 0.7298], ["S", "2i", 0.3899, 0.7352, 0.6592]], "relaxed_in": "r²SCAN+rVV10", "starting_structure": "a measured one from the Crystallography Open Database"}, "ground_state": {"method": "r²SCAN+rVV10", "program": "dft", "energy_above_hull_meV_per_atom": 301, "magnetic_order": "none"}, "notes_on_the_results": {"notes": ["Holes, whose edge lies at the zone-boundary point k = (0.5, 0, 0): 5.14 mₑ at 8° from c, 35.8 at 19° from b and 56 at 19° from the normal to the bc plane, with a harmonic mean of 12.5. Their density-of-states mass, with all bands and valleys, is 9.89 mₑ. At the edge's own wavevector, the next band lies 0.21 eV lower. Among the states within 0.1 eV of the edge, that vertical distance falls to about 0.09 eV."], "on_the_method": {"known_error": "We have no test on crystals of molecules or on bands as narrow as its electrons' and holes', whose masses depend strongly on the functional, and whose real carriers often hop as small polarons."}}, "run_times": {"this_property": ["r²SCAN+rVV10 single point with band energies, 5 runs (58 atoms, 24 k-points): from 18 s (bands at 1 k-point) to 74 s (bands at 320 k-points) on 16 vCPUs, summing to 3.8 min.", "BoltzTraP2, band interpolation and Boltzmann transport (58 atoms, 10 bands, 310 irreducible k-points): 3 s on 4 vCPUs (AMD EPYC).", "Together these used 61 vCPU-minutes."]}}